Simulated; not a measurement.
{"formula": "Mg3Fe3(AsO4)4", "space_group": "P2_1/c", "property": "magnetic ground state among collinear orders", "method": {"name": "r²SCAN+U (U = 2.5 eV on Fe)", "program": "dft", "known_error": "On oxides and halides with a U in our tests, it told rightly whether a magnet has a net moment or is an antiferromagnet in 158 of 184, missed measured ordered moments by 0.3 μB on average, and gave an order to 10 of 11 that really have none. Its competing phases and elements may have used any of our builds. Put on one zero, their energies agreed within 0.13 meV per atom in nine of ten, but about one magnetic run in fifty ended in another state."}, "notes": ["The moments are spins alone, and a site's is that within a sphere whose radius is about 0.4 of its atom's shortest bond.", "A label such as Fe1 counts that element's sites, in the structure's order.", "In our tests on oxides, the gap in r²SCAN with a U missed measured ones by 0.5 eV on average, and was about as often too wide as too narrow."], "caution": "Some of these results are doubtful; see the notes after them.", "values": {"magnetic_order": "antiferromagnetic", "kind_of_order_is_decided_in_this_method": true, "net_moment_μB_per_formula_unit": 0.0, "site_moments_μB": {"Fe1": [3.43, -3.43], "Fe2": [3.39, -3.39], "O3": [0.04, -0.04], "O8": [0.04, -0.04]}, "list_of_orders": [{"order": "the ground state's order (spins opposed in none of the Fe1–Fe2 pairs at 3.59 Å, all at 3.73 Å, half of the Fe2–Fe2 pairs at 4.93 Å and all at 6.09 Å)", "energy_meV_per_magnetic_atom": -5.9}, {"order": "spins opposed in none of the Fe1–Fe2 pairs at 3.59 Å, all at 3.73 Å, half of the Fe2–Fe2 pairs at 4.93 Å and none at 6.09 Å", "energy_meV_per_magnetic_atom": -5.9}, {"order": "spins opposed in all of the Fe1–Fe2 pairs at 3.59 Å, all at 3.73 Å, all of the Fe2–Fe2 pairs at 4.93 Å and all at 6.09 Å", "energy_meV_per_magnetic_atom": -4.3}, {"order": "parallel spins", "energy_meV_per_magnetic_atom": 0}]}, "structure": {"cell": {"a": 8.408, "b": 5.136, "c": 16.057, "beta": 110.95}, "sites": [["Mg", "2a", 0, 0, 0], ["Mg", "4e", 0.3179, 0.0562, 0.2895], ["Fe", "2d", 0.5, 0, 0.5], ["Fe", "4e", 0.1994, 0.5189, 0.3747], ["As", "4e", 0.0395, 0.0123, 0.6486], ["As", "4e", 0.4154, 0.508, 0.6049], ["O", "4e", 0.0127, 0.6901, 0.6251], ["O", "4e", 0.0859, 0.1829, 0.5734], ["O", "4e", 0.1519, 0.6049, 0.8424], ["O", "4e", 0.1908, 0.092, 0.7487], ["O", "4e", 0.2479, 0.5708, 0.5122], ["O", "4e", 0.3947, 0.5918, 0.6995], ["O", "4e", 0.427, 0.2154, 0.9048], ["O", "4e", 0.4927, 0.7121, 0.893]], "relaxed_in": "r²SCAN+U (U = 2.5 eV on Fe)", "starting_structure": "a calculated one from the Materials Project"}, "ground_state": {"method": "r²SCAN+U", "program": "dft", "energy_above_hull_meV_per_atom": 51}, "notes_on_the_results": {"notes": ["By their coarse meshes of k-points, the list's energies can be several meV off.", "Spins are parallel out to 3.59 Å, and opposed in all of the Fe1–Fe2 pairs at 3.73 Å and in half of the Fe2–Fe2 pairs at 4.93 Å.", "This is the lowest state found from 22 collinear starts. The list's distances and energies, per Fe, are from rougher runs with fewer k-points, on the structure relaxed from parallel spins. With the full k-points, and relaxed only where that promised a gain, this state lies 5.9 meV per Fe below parallel spins. Relaxing this order promised next to no gain, so its structure is the one to which the parallel start relaxed. The list leaves out further states, from −4.2 up.", "The electrons with a U may settle in several states, and this is the lowest that a search found in this cell."]}}